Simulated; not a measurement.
{"series": "Rh(cod)(Cp)* + O* → Rh(cyclo[CCHCHCHCH])(cod)* + OH* (cod is 1,5-cyclooctadiene, C8H12) (Cp is cyclopentadienyl, C5H5) on Rh(211)", "what_changes": "the layer that covers the face", "about": "These values are gathered from the members' own records, and the series may have further members that aren't given here. A pair of members is compared in the methods that have both. The methods disagree on it if two put it in opposite orders, each by more than any stated margin, and it's otherwise too close to tell if one is within that margin. Signs are counted likewise. A percentage is null where the mean size is within the margin. Agreement between methods doesn't show that they're right.", "quantities": [{"quantity": "the top above the reactants, in eV", "methods_and_checks": ["Plane-wave PAW DFT. rev-vdW-DF2 made the structures and vibrations, from starts that learned potentials proposed, and r²SCAN+rVV10, optB88-vdW and RPBE are single points on those structures. optB88-vdW is close kin to rev-vdW-DF2, so their agreement shows little. RPBE has no dispersion, so it binds large fragments too weakly, to the slab and to each other. A star marks what is adsorbed. Energies are electronic, with no zero-point energy unless they say so. PET-MAD ran with D3 dispersion. A covered cell keeps its whole layer, and no barrier to getting through that is counted. Against 15 barriers of small molecules on Ru, Rh, Ir and NiAl, derived from measurements (three are those of functionals that match molecular beams, one of them RPBE), the mean absolute error was 0.41 eV (46% of the mean size) in rev-vdW-DF2, 0.50 (55%) in r²SCAN+rVV10, 0.35 (39%) in optB88-vdW and 0.16 (18%) in RPBE. On average rev-vdW-DF2 put the 7 from the gas 0.56 eV (77%) too low, the 5 splittings on the surface 0.29 eV (31%) too low and the 3 recombinations 0.28 eV (22%) too high. In rev-vdW-DF2, 29 differences between them of over 0.2 eV (0.87 on average) were 58% off, and 86% had the right sign. So rev-vdW-DF2 missed our pass mark (0.2 eV and 25%, with differences under 50% off and 85% right in sign). RPBE met it. Trends between faces are barely tested. No measured case had a halogen, a precursor or a large ligand, or was on Mo or a silicide. That check is of clean faces. Among spectators only two values were checked, water's binding among O on Ru and CO's barrier to burning among O on Rh (with 0.44 of a layer, against the measured 0.5), and the mean absolute error was 0.18 eV (20% of the mean size) in rev-vdW-DF2, 0.33 (37%) in r²SCAN+rVV10, 0.18 (21%) in optB88-vdW and 0.27 (30%) in RPBE. These are too few for a pass."], "members": [{"member": "none", "rev-vdW-DF2": 1.17, "r²SCAN+rVV10": 1.26, "optB88-vdW": 1.16}, {"member": "O*, 14 in the cell, or 7.9 a nm²", "note": "Its own record lists doubts. ", "rev-vdW-DF2": 0.84, "optB88-vdW": 0.91}]}]}